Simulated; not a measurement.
{"formula": "MoO3", "space_group": "P2_1/c", "property": "surface energy and band edges", "of": {"face": "(0 1 0)", "termination": "O, with half a plane of O at 0.34 Å and Mo at 1.23 Å beneath it as cut"}, "method": {"name": "r²SCAN on a slab, with HSE06 for the band edges that are marked so", "program": "dft", "known_error": "In our tests on ten faces, ionisation energies were on average 0.4 eV off in HSE06 and 0.8 in r²SCAN, and up to 1.1 and 1.7 too low (MgO), and seven faces' affinities 0.3 and 0.4 eV off on average, and up to 0.9 and 1.2; the surface energy is untested."}, "notes": ["The cut isn't flat, but goes round some atoms.", "The cut breaks 10.1 Mo–O (2.25 Å) bonds per nm², for the two new faces together.", "The slab is bare and stoichiometric. A learned potential (PET-OMat) chose its cut and starting positions, from which r²SCAN relaxed it, with its middle held. A reconstruction may have been missed.", "The remaining notes are on the crystal's structure and ground state.", "A crystal with this formula and space group has been made, but this one began from another, predicted structure, and needn't have the same arrangement of atoms.", "The gap in r²SCAN is typically 20 to 30% too narrow, by our tests."], "values": {"surface_energy_J_per_m2": 0.39, "ionisation_energy_eV": 8.49, "electron_affinity_eV": 6.34, "ionisation_energy_hse06_eV": 9.24, "electron_affinity_hse06_eV": 6.19, "gap_at_face_eV": 2.15, "tensile_surface_stress_averaged_over_directions_N_per_m": 1.2, "outer_atoms_move_out_from_slab_middle_A": {"O": 0.21}}, "measured": ["Measured on MoO3 (Pnma): electron affinity 6.4 eV.", "Measured on MoO3 (Pnma): ionisation energy 9.5 eV."], "structure": {"cell": {"a": 5.53, "b": 5.484, "c": 7.183, "beta": 91.26}, "sites": [["Mo", "4e", 0.2437, 0.1665, 0.2411], ["O", "4e", 0.0238, 0.505, 0.2846], ["O", "4e", 0.2537, 0.1884, 0.5033], ["O", "4e", 0.4597, 0.5574, 0.7151]], "relaxed_in": "r²SCAN", "starting_structure": "a guess, made by putting other elements into another crystal's structure, and relaxing or resizing it with learned potentials", "slab": {"atoms": 48, "thickness_A": 16.5, "surface_cell": {"a": 5.53, "b": 7.18, "gamma": 91.3}}}, "ground_state": {"method": "r²SCAN", "program": "dft", "energy_above_hull_meV_per_atom": 0, "magnetic_order": "none"}, "run_times": {"this_property": ["The learned potential PET-OMat, first guess at the structure, which DFT may not use (16 atoms): 10 s on 4 vCPUs (Intel Xeon).", "The learned potential PET-OMat, screening and relaxations of candidate slabs, 3 runs (at most 128 atoms): from 2.1 min (1 face) to 13 min (13 faces) on 16 vCPUs, summing to 19 min.", "r²SCAN relaxation in a fixed cell, 6 runs (cell with vacuum): from 16 s (32 atoms, 9 k-points, 8 steps) to 72 s (96 atoms, 6 k-points, 10 steps) on 16 vCPUs (AMD EPYC), summing to 4.2 min.", "r²SCAN single point, 7 runs (cell with vacuum): from 11 s (48 atoms, 4 k-points) to 44 s (96 atoms, 8 k-points) on 16 vCPUs (AMD EPYC), summing to 2.6 min.", "r²SCAN single point, 5 runs: from 9 s (16 atoms, 60 k-points) to 31 s (64 atoms, 3 k-points, cell with vacuum) on 4 vCPUs (AMD EPYC), summing to 81 s.", "r²SCAN single point with band energies, 3 runs (cell with vacuum): from 40 s (48 atoms, 12 k-points, bands at 29 k-points) to 82 s (96 atoms, 8 k-points, bands at 18 k-points) on 16 vCPUs (AMD EPYC), summing to 3.2 min.", "r²SCAN single point with band energies, 2 runs (16 atoms, bands at 1 k-point): 7 s (32 k-points) and 8 s (48 k-points) on 4 vCPUs (AMD EPYC).", "HSE06 single point with band energies (16 atoms, 48 k-points, bands at 3 k-points): 20 s on 16 vCPUs (AMD EPYC).", "HSE06 single point, 3 runs (cell with vacuum): from 28 s (32 atoms, 6 k-points) to 71 s (64 atoms, 3 k-points) on 16 vCPUs (AMD EPYC), summing to 2.6 min.", "Together these used 8.5 vCPU-hours.", "These runs were for 3 cuts of its faces together."]}}